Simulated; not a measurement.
{"formula": "Cu2ZnO4", "space_group": "I4_1/amd", "property": "Seebeck coefficient against doping and temperature", "of": {"carriers": "electrons"}, "method": {"name": "Boltzmann equation at a constant relaxation time, on HSE06's bands with spin–orbit coupling, as our own script fitted them to its levels and r²SCAN's", "program": "The DFT code and BoltzTraP2 26.3.1", "known_error": "In our tests on 16 doped crystals with gaps under 1 eV in r²SCAN, it missed 66 measured coefficients by 20 μV/K in the median, and nine in ten by under 70."}, "notes": ["BoltzTraP2 interpolated the bands from 236 k-points that symmetry leaves distinct, and misses further points near the edges by about 1 meV.", "Each mass is that of one parabolic band with as many electrons and the same conductivity or Seebeck coefficient.", "While one sign of carrier conducts, the coefficient depends on how the relaxation time changes with energy, and not on its length. The second set of values has scattering in proportion to the density of states, which in doped crystals missed measurements by more, nearly always falling short, and sometimes had the wrong sign.", "Doping only moves the Fermi level in the static crystal's bands, which is crude at 10²¹ per cm³. Phonon drag and polarons are left out, and whether the crystal can be so doped or so heated isn't calculated.", "The remaining notes are on the crystal's structure and ground state.", "The gap of an oxide of Zn, Cd, In or tetravalent Sn in r²SCAN is often half the real one."], "caution": "Some of these results are doubtful; see the notes after them.", "values": {"net_doping_per_cm3": [1e+18, 1e+19, 1e+20, 1e+21], "seebeck_coefficient_microvolt_per_K": {"300 K": [-683, -485, -287, -97], "600 K": [-752, -554, -356, -164], "900 K": [-797, -599, -401, -207]}, "seebeck_coefficient_with_scattering_by_density_of_states_microvolt_per_K": {"300 K": [-683, -484, -285, -80], "600 K": [-727, -529, -330, -128], "900 K": [-760, -561, -362, -165]}, "seebeck_coefficient_by_axis_microvolt_per_K": {"a": {"300 K": [-683, -485, -287, -97], "600 K": [-753, -554, -356, -165], "900 K": [-798, -599, -401, -207]}, "c": {"300 K": [-650, -452, -254, -82], "600 K": [-719, -520, -323, -133], "900 K": [-754, -556, -358, -162]}}, "conductivity_over_relaxation_time_1e18_per_ohm_m_s": {"300 K": [0.019, 0.19, 1.9, 21], "600 K": [0.02, 0.2, 2.0, 21], "900 K": [0.021, 0.21, 2.1, 21]}, "conductivity_over_relaxation_time_by_axis_1e18_per_ohm_m_s": {"a": {"300 K": [0.028, 0.28, 2.8, 31], "600 K": [0.03, 0.3, 3.0, 31], "900 K": [0.031, 0.31, 3.1, 31]}, "c": {"300 K": [0.00071, 0.0071, 0.069, 0.55], "600 K": [0.00058, 0.0058, 0.057, 0.51], "900 K": [0.00049, 0.0049, 0.049, 0.44]}}, "fermi_level_above_the_conduction_band_bottom_eV": {"300 K": [-0.15, -0.09, -0.03, 0.07], "600 K": [-0.34, -0.22, -0.1, 0.05], "900 K": [-0.55, -0.37, -0.19, 0.02]}, "conductivity_mass_in_electron_masses": {"300 K": [1.5, 1.5, 1.5, 1.4], "600 K": [1.4, 1.4, 1.4, 1.3], "900 K": [1.4, 1.4, 1.4, 1.4]}, "seebeck_mass_in_electron_masses": {"300 K": [4.3, 4.3, 4.2, 3.5], "600 K": [3.7, 3.7, 3.7, 3.5], "900 K": [3.5, 3.5, 3.5, 3.4]}, "highest_power_factor_over_relaxation_time_1e10_W_per_m_K2_s": {"300 K": 23, "600 K": 57, "900 K": 89}, "doping_at_that_power_factor_per_cm3": {"300 K": 5e+20, "600 K": 1e+21, "900 K": 1e+21}, "seebeck_coefficient_at_that_power_factor_microvolt_per_K": {"300 K": -157, "600 K": -164, "900 K": -207}, "gap_of_these_bands_eV": 2.26}, "structure": {"origin_choice": 2, "cell": {"a": 5.405, "c": 10.469}, "sites": [["Cu", "8c", 0, 0, 0], ["Zn", "4b", 0, 0.25, 0.375], ["O", "16h", 0, 0.0223, 0.7486]], "relaxed_in": "r²SCAN", "starting_structure": "a calculated one from the Materials Project"}, "ground_state": {"method": "r²SCAN", "program": "dft", "energy_above_hull_meV_per_atom": 36, "magnetic_order": "none"}, "notes_on_the_results": {"notes": ["The bands are r²SCAN's, corrected by a fit to HSE06's own levels at 48 k-points. Near the edges the fit misses a point that is left out of it by about 17 meV, on average.", "The bands have a gap of 2.26 eV, against a gap of 0.65 eV in r²SCAN with spin–orbit coupling.", "Within 0.3 eV of their bottom, the conduction bands have minima at a point near k = (0.46, 0.45, 0.06) (one valley) and at the zone-boundary point k = (0.5, 0.5, 0.5) (one valley, shared by 2 bands, 0.16 eV higher). Here k is in the reciprocal axes of the conventional cell. Near the valence band's top the fit misses one of HSE06's own levels by 25 meV. Valleys with a barrier of under 15 meV between them count as one.", "The values without an axis are for grains of all orientations side by side. It can conduct under 5% as well along c as it does at best, so the coefficient there is of little use.", "The highest power factor is sought among the dopings of 10¹⁷ to 10²¹ per cm³ that give the coefficient the carriers' own sign, and leave the Fermi level within 0.5 eV of the gap. At 600 and 900 K it is still rising at one of those limits.", "The remaining notes are on the crystal's structure and ground state.", "The crystal lies 36 meV per atom above another structure of this formula, one from the Materials Project in space group Fd-3m."]}, "run_times": {"this_property": ["r²SCAN+SOC single point with band energies, 8 runs (14 atoms, 147 k-points): from 6 s (bands at 6 k-points) to 20 s (bands at 78 k-points) on 16 vCPUs, summing to 90 s.", "Gaussian-process model of a hybrid's correction to the bands, 4 runs: 1 to 3 s each on 4 vCPUs (AMD EPYC), summing to 8 s.", "HSE06+SOC single point with band energies, 3 runs (14 atoms, 3×3×3 k-mesh, light settings): from 44 s (bands at 12 k-points) to 57 s (bands at 18 k-points) on 16 vCPUs (AMD EPYC), summing to 2.5 min.", "BoltzTraP2, band interpolation and Boltzmann transport (14 atoms, 16 bands, 236 irreducible k-points): 20 s on 4 vCPUs (AMD EPYC).", "BoltzTraP2, band interpolation and search for valleys (14 atoms, 16 bands, 236 irreducible k-points): 17 s on 4 vCPUs (AMD EPYC).", "Together these used 66 vCPU-minutes."]}}